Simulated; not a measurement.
{"formula": "MnNi2", "space_group": "Pnma", "property": "electric field gradients and quadrupole couplings", "method": {"name": "r²SCAN", "program": "our DFT code", "known_error": "In our tests on 74 crystals, none a known magnet or with a U, 83 quadrupole couplings lay typically 10% from the measured ones, but small ones can be far off, and in four salts with nearly degenerate d orbitals Fe's Mössbauer splittings were mostly 1.6 to 3 times too large."}, "notes": ["The gradients are for atoms at rest. Vzz is the tensor's principal value of largest size. A coupling is the size of eQVzz/h, for the isotope's tabulated quadrupole moment Q (Stone, IAEA, INDC(NDS)-0833, 2021). A site's number counts its element's sites in the structure's order.", "The gradients are those of the magnetic state, whose order, uneven filling of the orbitals or slight distortion can give a site a gradient or an asymmetry that the structure's symmetry forbids. Where it makes a site's atoms differ, the largest is given. An NQR line leaves out the hyperfine field of that order, which would split it.", "The remaining notes are on the crystal's structure and ground state.", "r²SCAN can give a metal moments that are too large, or that the real one lacks, and can choose the wrong order.", "r²SCAN's large moments on Mn made several metals' volumes over 5% too large in our tests."], "caution": "Some of these results are doubtful; see the notes after them.", "structure": {"cell": {"a": 4.991, "b": 3.721, "c": 7.486}, "sites": [["Mn", "4c", 0.1464, 0.25, 0.0953], ["Ni", "4c", 0.0982, 0.25, 0.7527], ["Ni", "4c", 0.1388, 0.25, 0.4245]], "relaxed_in": "r²SCAN", "starting_structure": "a calculated one from the Alexandria database"}, "values": {"sites": {"Mn": {"Vzz_1e21_V_per_m2": 0.47, "asymmetry": 0.04, "Vzz_axis": "at 34° to its shortest bond (to Ni)", "isotope": "55Mn", "quadrupole_coupling_size_MHz": 3.72, "highest_NQR_line_MHz": 1.12}, "Ni1": {"Vzz_1e21_V_per_m2": -1.45, "asymmetry": 0.54, "isotope": "61Ni", "quadrupole_coupling_size_MHz": 5.68, "highest_NQR_line_MHz": 2.97}, "Ni2": {"Vzz_1e21_V_per_m2": 0.91, "asymmetry": 0.49, "isotope": "61Ni", "quadrupole_coupling_size_MHz": 3.56, "highest_NQR_line_MHz": 1.85}}}, "ground_state": {"method": "r²SCAN", "program": "our DFT code", "energy_above_hull_meV_per_atom": 56, "magnetic_order": "ferromagnetic", "kind_of_order_is_decided_in_this_method": false}, "notes_on_the_results": {"notes": ["At Mn, a coarser mesh of k-points changes the gradient by 7%.", "Among the atoms of Mn, Vzz lies along 2 different directions.", "By Löwdin's projections, Mn's d orbitals hold 5.70 electrons, and dxy + dx²−y² − (dxz + dyz)/2 − dz² is +0.01, with z along the axis of Vzz. These counts move charge from anions to cations, so they compare only between sites with like neighbours, and to about 0.03 electron. A positive imbalance makes Vzz more positive, but uneven p orbitals, which aren't counted, often outweigh it.", "The gradient at Ni1 and Ni2 is less sure than the known error says. In our repeats of gradients over 0.3 × 10²¹ V/m² that passed our other checks, our DFT code's and VASP's sizes differed by over a quarter at 17 of 48 sites of Ni and 12 of 44 of Ir, against 4% of all others.", "At Ni1 and Ni2, a coarser mesh of k-points may change the gradient by up to a quarter, or by 0.04 × 10²¹ V/m² where it is small.", "The remaining notes are on the crystal's structure and ground state.", "The magnetic order is undecided, since the lowest states are too close to rank with confidence."]}, "run_times": {"this_property": ["Our DFT code, r²SCAN single point with electric field gradients, 2 runs (12 atoms, spin-polarised): 61 s (630 k-points) and 1.8 min (1,296 k-points) on 16 vCPUs (AMD EPYC).", "Our DFT code, r²SCAN single point (12 atoms, 630 k-points, spin-polarised): 73 s on 16 vCPUs (AMD EPYC).", "Together these used 65 vCPU-minutes."]}}